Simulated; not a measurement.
{"formula": "BeGaAlSe4", "space_group": "I-4", "property": "spin–orbit splittings at the band edges", "method": {"name": "r²SCAN with spin–orbit coupling", "program": "dft", "known_error": "In our tests on 11 semiconductors with no atom heavier than tellurium, r²SCAN's split-off energies were typically 5% under the measured ones (in Carrier and Wei, arXiv:cond-mat/0403409), while its gaps are usually too narrow, and its spin splittings have had only one test against measurement (Sakano et al., arXiv:1205.3005)."}, "notes": ["The bands, and so the gap, were made self-consistent with spin–orbit coupling, with no atom moved.", "The remaining notes are on the crystal's structure and ground state.", "The gap in r²SCAN is typically 20 to 30% too narrow, by our tests."], "values": {"r²SCAN_gap_without_the_coupling_eV": 2.34, "r²SCAN_gap_with_the_coupling_eV": 2.22, "valence_top_at": "Γ", "conduction_bottom_at": "Γ", "valence_split_off_energy_eV": 0.39, "valence_spin_splitting_meV": 0, "valence_spin_splitting_coefficient_α_eV_Å": "under 0.05", "conduction_spin_splitting_meV": 0, "conduction_spin_splitting_coefficient_α_eV_Å": 0.1}, "structure": {"cell": {"a": 5.426, "c": 10.7}, "sites": [["Be", "2a", 0, 0, 0], ["Ga", "2c", 0, 0.5, 0.25], ["Al", "2d", 0, 0.5, 0.75], ["Se", "8g", 0.2461, 0.2489, 0.8868]], "relaxed_in": "r²SCAN", "starting_structure": "a calculated one from the Alexandria database"}, "ground_state": {"method": "r²SCAN", "program": "dft", "energy_above_hull_meV_per_atom": 0, "magnetic_order": "none"}, "notes_on_the_results": {"notes": ["Without the coupling, the valence edge at Γ has three levels within 187 meV. With it, the second pair of levels there lies 95 meV lower than the first, and the third 468 meV lower. That fits one threefold level which the crystal field has split, with a split-off energy of 386 meV, though the levels' orbitals weren't examined.", "Without the coupling, the conduction edge isn't a threefold level that lies clear of the other bands, so it gets no split-off energy.", "Spins at the valence edge: the band's two branches lie within 1 meV of each other. Near Γ they have no splitting that is linear in k, or one with a coefficient under 0.05 eV Å. The fit gives about 0.040, which is too small to be resolved here.", "Spins at the conduction edge: the band's two branches lie within 1 meV of each other. Near Γ they part by 2αk, with a linear coefficient α of 0.10 eV Å across [0 0 1] and next to nothing along it. The spins turn the opposite way to k as k goes round the point, in Dresselhaus's pattern. Their component along any one axis makes up at most 50% of their squared length, with each direction of k weighted by its splitting squared. Rashba's pattern makes up 0% of the spins' squared length, with the same weights."]}, "run_times": {"this_property": ["r²SCAN+SOC single point with band energies (7 atoms, 75 k-points, with a search for the band edges over many further k-points): 13 s on 16 vCPUs (Intel Xeon)."]}}